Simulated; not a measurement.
{"formula": "CaPb2UO6", "space_group": "P2_1/c", "property": "point defect", "of": {"defect": "O vacancy", "site": ["O", "4e", 0.355, 0.0441, 0.2601]}, "method": {"name": "r²SCAN supercell at one k-point, searched from several starting structures in PBEsol, corrected for its size, and set against HSE06's band edges", "program": "VASP 6.6.1, with our DFT code for the band edges and the permittivity, and pydefect 0.10.1 for the correction", "known_error": "Seven anion vacancies' levels were 0.6 eV from measured ones on average; formation energies were 0.5 eV off for Schottky and Frenkel pairs, nearly all in halides, and a like calculation of neutral oxygen vacancies was 0.8 eV off."}, "notes": ["The band edges are HSE06's, by our DFT code, 3.3 eV apart. Aligned by the mean electrostatic potential, HSE06's valence-band top lies 0.51 eV below r²SCAN's, and its conduction-band bottom 0.88 eV above r²SCAN's, whose gap is 1.91 eV with the supercell's settings. These values leave out spin–orbit coupling, which narrows the ground state's gap by 0.22 eV. Unless it is said below, a deep level stays put while those edges move, so its depth changes by that edge's shift.", "The remaining notes are on the crystal's structure and ground state.", "Where empty 5f levels set the gap, that in r²SCAN can be far narrower than a hybrid functional's, and we haven't tested it against measurement.", "With spin–orbit coupling a gap in r²SCAN is usually too narrow, so it needn't be nearer the real one than the gap without."], "caution": "Some of these results are doubtful; see the notes after them.", "structure": {"cell": {"a": 5.872, "b": 6.17, "c": 10.459, "beta": 123.87}, "sites": [["Ca", "2a", 0, 0, 0], ["Pb", "4e", 0.2437, 0.0493, 0.731], ["U", "2d", 0.5, 0, 0.5], ["O", "4e", 0.1674, 0.1692, 0.4771], ["O", "4e", 0.279, 0.727, 0.4518], ["O", "4e", 0.355, 0.0441, 0.2601]], "relaxed_in": "r²SCAN", "starting_structure": "a calculated one from the Materials Project"}, "values": {"stable_charges": null, "transition_levels": null, "formation_energy_with_fermi_level_at_valence_band_top_eV": null, "formation_energy_with_fermi_level_in_mid_gap_eV": null}, "ground_state": {"method": "r²SCAN", "program": "our DFT code", "energy_above_hull_meV_per_atom": 61, "magnetic_order": "none"}, "notes_on_the_results": {"notes": ["Charges from +2 to 0 were calculated, in a supercell of 80 atoms whose images lie 11.7 Å apart. There, at one mean-value k-point, away from Γ, VASP relaxed seven defect structures with PBEsol, and then, with r²SCAN, the best at each charge that the defect held. A relaxation stops, often at its first step in the second functional, once it is predicted to gain under 4 meV more in the first or 8 meV in the second, and that gain is counted. One that runs out of steps may have up to 50 meV left. The size correction (after Kumagai and Oba) uses a static permittivity of 26 to 60 by axis. Of two sites it is on the one that is lowest at a charge of +2, by 0.08 eV in PBEsol. Its other charges were started only there, and on another site its levels may differ.", "The defect's levels aren't settled, since at a charge of 0 the whole cell rearranged. Started from the same rearrangement, the perfect supercell falls by 0.34 eV in PBEsol, so at the search's rough settings the crystal itself isn't stable.", "The study goes on without counting those runs of the defect, so none of the numbers below is settled. That leaves no calculated state at a charge of 0, though one there may be stable. It may lie far lower, so any formation energy below may be far too high, and any charge beyond those that were calculated is a guess. Started from the distortion around one of the defect's states, the perfect supercell falls by 0.34 eV in PBEsol, and each state's energy may hold a gain of that kind. As the Fermi level rises through the gap, the defect's charge goes from +2 to +1, then 0. (+2/+1) lies 2.31 eV above the valence-band top and 0.98 eV below the conduction-band bottom: its electron traps itself on a single U (one with 5 O neighbours). That comes from the closed shell's own orbital, counted from the band edge, which avoids the self-interaction that spreads such a carrier. This level moves with that edge, so HSE06's shift is no part of its depth. (+1/0) isn't settled: at a charge of 0, a state that holds its electron may be missing. It isn't known whether the defect can turn negative.", "At a charge of +2, its nearest U (at first 2.17 Å away) moves about 0.1 Å outwards, its nearest Ca (at first 2.34 Å away) moves about 0.2 Å outwards, and its 2 nearest Pb (at first 2.38 to 2.57 Å away) move about 0.1 Å outwards. At a charge of +1 the defect has the trapped electron. 96% of its orbital is on one U. The U's 5 bonds to O, of 2.00 to 2.09 Å, change by between −0.01 and +0.09 Å.", "Formation energy, not settled: 0.39 eV with the Fermi level in mid-gap (−2.91 eV at the valence-band top and 2.63 eV or less at the conduction-band bottom), under the conditions of growth that favour the defect most, with a chemical potential, counted from the element at 0 K, of −2.50 eV for O, in equilibrium with elemental Pb and solid PbO from the Materials Project. Under the conditions that favour it least, it costs 1.40 eV more. Where the energy is below zero, the defect would form until it had moved the Fermi level. These energies put the crystal 61 meV per atom above its competing phases of other formulas, so it is taken as level with them, which narrows the chemical potentials' range or fixes them.", "At a charge of +1 the defect can capture a hole from the valence-band top, which frees 2.31 eV. Its luminescence isn't settled, since its levels aren't, so these numbers are only for information. The atoms then move, by 9.0 amu^½ Å in mass-weighted distance, and give 0.73 eV to phonons, so the emission peaks at 1.58 eV. Of that relaxation, 0.31 eV is the correction for the cell's size, mostly for the ions' polarisation beyond it. The motion and its forces are only those within the cell. By the forces that set off that motion, the phonons' mean energy is 67 meV, and so the Huang–Rhys factor is 11. That makes the band 0.52 eV wide at half its height in the cold, and 0.56 eV at 300 K. The two states' parabolas cross 0.85 eV up, which is the classical barrier to capture without light. Any error in HSE06's gap passes into these energies.", "At a charge of 0 at least one starting structure didn't settle, or rearranged the whole cell, and is left out. It didn't settle on every site, so a lower one may have been missed. Much of the conduction-band bottom lies on U, whose 5f levels r²SCAN misplaces, so the defect's levels are less sure than usual.", "These further numbers aren't settled. A state at a charge of 0 isn't counted, since the whole cell rearranged. If it is counted, then by r²SCAN's own states, at +2, +1 and 0, without the trapped one, the metastable (+1/0) lies 1.50 eV above the valence-band top, and (+2/0) lies 1.09 eV below the conduction-band bottom. A carrier in a wide orbital is counted from its band edge there, and moves with it from r²SCAN to HSE06. The energy of so spread an electron depends on the cell. At its one k-point, the perfect crystal's lowest empty level lies 0.02 eV above the conduction-band bottom. A rearranged cell's energy may include the 0.34 eV that the perfect supercell gains too."]}, "run_times": {"this_property": ["Our DFT code, r²SCAN single point (20 atoms, 36 k-points): 8 s on 4 vCPUs (AMD EPYC).", "Our DFT code, HSE06 single point with band energies (20 atoms, 36 k-points, bands at 3 k-points): 2.4 min on 16 vCPUs (AMD EPYC).", "Our DFT code, r²SCAN single point with band energies (20 atoms, 60 k-points, bands at 4 k-points): 20 s on 4 vCPUs (AMD EPYC).", "Our DFT code, r²SCAN DFPT Γ-point phonons, permittivity and Born charges with their ground state (20 atoms, 60 k-points, 144-point k-mesh for the field's response in a reduced basis): 23 min on 16 vCPUs (AMD EPYC).", "pydefect, finite-size charge corrections, 10 runs: 2 to 4 s each on 4 vCPUs, summing to 26 s.", "Its runs, timed or not, include those on the perfect crystal, and any on an element, but not those behind its hull of competing phases."]}}